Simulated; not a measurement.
{"formula": "Mg2GaPN4", "space_group": "Pmn2_1", "property": "spontaneous polarisation and its reversal", "method": {"name": "r²SCAN, by the Berry phase along a path from a relaxed non-polar structure, at 0 K", "program": "The DFT code, with our own scripts for that structure, the path, the branch and the barrier", "known_error": "No measurement tests this route's polarisation, but those of 22 ferroelectric phases were typically 28% from the measured ones in our tests."}, "notes": ["The polarisation by this route is the change from the reference, a non-polar structure halfway to the reversed crystal, on the one branch that the Berry phase follows over 7 points of a path from there to the crystal, which are interpolated and not relaxed. It is the charge that this route carries, and one that moves other atoms, or turns whole molecules, can give another size or the opposite sign.", "The reference was relaxed with its symmetry held, and is given with its own axes, origin and order of sites.", "The shifts of the crystal's sites run from the reference to the crystal, and are measured from the mean of the N atoms.", "The reference is the top of the path. Another route could be easier.", "The ideal field comes from the path's steepest slope of the energy against the polarisation, with the whole crystal turning over at once. Real crystals switch at far lower fields, by moving the walls between domains, if they don't break down first.", "Of six far references that were found, DFT was given only the one that a learned potential, PET-OMat, chose after relaxing each itself. No value here is the potential's.", "The remaining notes are on the crystal's structure and ground state.", "The gap in r²SCAN is typically 20 to 30% too narrow, by our tests."], "caution": "Some of these results are doubtful; see the notes after them.", "structure": {"cell": {"a": 6.144, "b": 5.633, "c": 5.075}, "sites": [["Mg", "4b", 0.2479, 0.171, 0], ["Ga", "2a", 0, 0.3542, 0.4933], ["P", "2a", 0, 0.6644, 0.9904], ["N", "2a", 0, 0.3924, 0.1112], ["N", "2a", 0, 0.6553, 0.667], ["N", "4b", 0.2226, 0.8126, 0.089]], "relaxed_in": "r²SCAN", "starting_structure": "a calculated one from the Alexandria database"}, "values": {"spontaneous_polarisation_μC_per_cm2": null, "switching_barrier_upper_bound_meV_per_atom": 336, "polar_well_depth_upper_bound_meV_per_atom": null, "ideal_switching_field_upper_bound_MV_per_cm": 65.3, "polarisation_by_this_route_μC_per_cm2": 133, "its_components_along_the_axes_μC_per_cm2": {"c": -133}, "quanta_between_branches_μC_per_cm2": {"c": 46.3}, "shifts_along_the_polarisation_Å": {"Mg": 0.58, "Ga": 0.61, "P": 0.63, "N1": 0.01, "N2": -0.27, "N3": 0.13}, "reference_band_gap_eV": 1.26, "reference_energy_above_the_crystal_meV_per_atom": 336, "reference_structure": {"space_group": "Pmmn", "origin_choice": 2, "cell": {"a": 4.409, "b": 6.423, "c": 5.95}, "sites": [["Mg", "4e", 0.25, 0.5057, 0.1691], ["Ga", "2a", 0.25, 0.25, 0.6477], ["P", "2b", 0.25, 0.75, 0.6688], ["N", "2a", 0.25, 0.25, 0.3415], ["N", "2b", 0.25, 0.75, 0.3928], ["N", "4e", 0.25, 0.5277, 0.8163]]}}, "ground_state": {"method": "r²SCAN", "program": "dft", "energy_above_hull_meV_per_atom": 34, "magnetic_order": "none"}, "notes_on_the_results": {"notes": ["The polarisation is given as this route's and not as the crystal's, since the route breaks covalent bonds of N and P, and so doesn't show that a field could reverse the crystal.", "The path has a gap at every point that was calculated.", "The reference lies so high that it says little of how firmly the crystal is polar, and no depth is given for the polar well.", "The search went on to far references, which take a large shear, or a shift of over 1.2 Å for some atom or 0.56 Å as a root mean square. Their paths' values are printed only for comparison, since a real crystal may well not switch by so long a route.", "A far one, in space group Pmna, lies 983 meV per atom above the crystal. Its unrelaxed path's barrier is 983 meV per atom, and it carries 52.5 μC/cm²."]}, "run_times": {"this_property": ["r²SCAN relaxation, 3 runs (16 atoms, 54 k-points): from 6 s (2 steps) to 14 s (10 steps) on 4 vCPUs (AMD EPYC), summing to 31 s.", "r²SCAN relaxation (16 atoms, 120 k-points, 2 steps): 5 s on 16 vCPUs (AMD EPYC).", "r²SCAN single point, 2 runs (16 atoms): 10 s (240 k-points) and 10 s (216 k-points) on 4 vCPUs (AMD EPYC).", "r²SCAN single point with band energies, 2 runs (16 atoms): 6 s (54 k-points, bands at 90 k-points) and 17 s (150 k-points, bands at 146 k-points) on 16 vCPUs.", "r²SCAN single point with band energies, 2 runs (16 atoms): 4 s (54 k-points, bands at 4 k-points) and 7 s (150 k-points, bands at 22 k-points) on 4 vCPUs (AMD EPYC).", "r²SCAN single point with Berry-phase polarisation, 7 runs (16 atoms, 288 k-points): 33 to 69 s each on 4 vCPUs, summing to 6.2 min.", "r²SCAN single point with Berry-phase polarisation, 11 runs (16 atoms, 392 k-points): 21 to 31 s each on 16 vCPUs (AMD EPYC), summing to 5.0 min.", "The learned potential PET-OMat, screening of polarisation-switching paths (16 atoms, 6 paths): 30 s on 4 vCPUs (Intel Xeon).", "Together these used 2.0 vCPU-hours."]}}